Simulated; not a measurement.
{"formula": "Y3FeAl3Sn2", "space_group": "P-62m", "property": "magnetic moments under pressure", "method": {"name": "r²SCAN, from cells of slightly less and more volume with the shape and atoms relaxed, at 0 K", "program": "dft", "known_error": "In our tests of r²SCAN on three strongly magnetic metals, the net moment's fall with pressure was within 12% of the measured one in two of them, but three times too small in YFe₂, and in 29 crystals whose d ln m/d ln V was 1 or more, another meta-GGA found no magnetic order in half, and typically differed by a factor of two in the rest."}, "notes": ["The values leave out spin–orbit coupling.", "The remaining notes are on the crystal's structure and ground state.", "r²SCAN puts the magnetic metals Cr, Fe and Co too low in energy beside many of their compounds, so one that has been made can seem unstable, most of all where that element is among its competing phases.", "r²SCAN can give a metal moments that are too large, or that the real one lacks, and can choose the wrong order."], "caution": "Some of these results are doubtful; see the notes after them.", "structure": {"cell": {"a": 7.255, "c": 4.29}, "sites": [["Y", "3f", 0.3904, 0, 0], ["Fe", "1a", 0, 0, 0], ["Al", "3g", 0.7838, 0, 0.5], ["Sn", "2d", "1/3", "2/3", 0.5]], "relaxed_in": "r²SCAN", "starting_structure": "a calculated one from the Alexandria database"}, "values": {"log_moment_slope_with_log_volume": 1.02, "hydrostatic_bulk_modulus_GPa": 77.0}, "ground_state": {"method": "r²SCAN", "program": "dft", "energy_above_hull_meV_per_atom": 64, "magnetic_order": "antiferromagnetic"}, "notes_on_the_results": {"notes": ["With 2% less and more volume (steps of 0.02 in ln V), and the shape and atoms relaxed, in the same magnetic order, the pressure changes by +1.61 and −1.47 GPa, which is a bulk modulus of 77.0 GPa. Each 1% of volume changes a by 0.38% and c by 0.24%.", "The integral of the spin density's size, which is 0.34 μB per atom, changes by −2.09% when squeezed and by +1.99% when stretched, so d ln m/d ln V is 1.02.", "Its elastic constants didn't settle whether the structure is mechanically stable, and these results are for it with its symmetry kept."]}, "run_times": {"this_property": ["r²SCAN relaxation in a fixed cell, 5 runs (18 atoms, 5×5×5 k-mesh, spin-polarised): from 9 s (1 step) to 21 s (2 steps) on 16 vCPUs, summing to 73 s."]}}